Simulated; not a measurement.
{"title": "On FeCl₂(10-14), one Fe atom takes 1 PMe₃", "sort": "ligand addition", "process": "A model of a step in thermal atomic layer etching. Materials and reagents are varied systematically, so this pair needn't be a known or workable etch.", "surface": "FeCl₂(10-14). The reacting atom is one of the top Fe atoms, chosen for its low coordination. It starts with 5 Cl as neighbours, of which no Cl is terminal.", "notation": "Each energy is that of its equation's right side less the left, so it's negative where energy is released. What isn't in square brackets is a gas. PMe₃ is trimethylphosphine.", "series": [{"series": "On chlorides, heavier halides and chlorinated surfaces, a metal atom takes 1 PMe₃", "what_changes": "the surface", "here": "FeCl₂(10-14)"}, {"series": "On the (10-14) face of a dichloride of the CdCl₂ type, a metal atom takes 1 PMe₃", "what_changes": "the compound", "here": "FeCl₂"}, {"series": "On FeCl₂(10-14), one Fe atom takes 1 of a neutral base", "what_changes": "the ligand", "here": "PMe₃"}, {"series": "On FeCl₂(10-14), one Fe atom takes one PMe₃ after another", "what_changes": "their number", "here": 1}], "method": {"slab": "The slab was cut from the crystal, at r²SCAN+rVV10's lattice, as a stoichiometric and nonpolar one whose ending the learned potential PET-MAD chose. Both its sides were relaxed in r²SCAN+rVV10 before its lowest atoms were held. Its ions start in high spin, all parallel. The searches for lower electronic states keep that order, and no Hubbard U is used. For this record DFT relaxed all but the 18 held atoms of the slab's 72 (Fe₂₄Cl₄₈), in a periodic cell of 12.71 by 12.71 Å at 68° (1.50 nm²) that is 27.5 Å high.", "dft": "Plane-wave PAW DFT in our DFT code, with a cutoff of 570 eV (around which the plane waves fade out), the Γ point alone, Gaussian smearing of 0.02 eV and a dipole correction. Each gas is one molecule in a box, at the same cutoff. Structures were converged on r²SCAN+rVV10's own forces, to 0.03 eV/Å unless a doubt says otherwise, by our optimiser, in which a learned potential only chooses the next point. Each energy is then a single point with a search for lower electronic states, magnetic ones included. The values in HSE06-D3(BJ), rev-vdW-DF2 and RPBE are such single points on r²SCAN+rVV10's structures, and not those methods' own minima or saddles. RPBE has no dispersion term, so can put a state that dispersion binds, as it does a large adsorbed molecule, far too high.", "search": "Each changed surface was searched with the potential PET-MAD-S 1.6, learned from r²SCAN without spin, with D3(BJ) added, in 288 to 480 relaxations from random starts, short hot dynamics, ligands placed anew and hops of anions. That potential was shown Mg in place of Fe, and Zn for the reacting atom, and in a second search Fe itself there, for low spin. The lowest forms were then annealed and ranked again by a second learned potential, for further starts. Only forms in which every ligand is whole and bonded to the reacting atom, and no other metal atom has moved by over 1.6 Å, were counted. Those counts include a deeper search, from new starts and with more moves of anions, for the surface without its Fe atom and 2 Cl. The vacancy was also searched without the limit on moves, which gained 0.1 eV at most. Molecules' shapes and spins were searched with the learned potential OrbMol-v2. DFT relaxed the lowest one or few of each, and its own lowest is given. A lower form may exist.", "crystal": "The bulk crystal is FeCl₂ in the space group C2/m, relaxed in r²SCAN+rVV10, with a 7×7×7 mesh of k-points. It starts as a ferromagnet, and its largest moment in μB ends at 3.7 in HSE06-D3(BJ), 3.6 in RPBE, 3.5 in rev-vdW-DF2 and 3.6 in r²SCAN+rVV10."}, "known_errors": ["This sort of step hasn't been checked against measurements on surfaces.", "A search with twice the effort and another seed led DFT to a form of one of the changed surfaces over 0.1 eV lower in 11 of 46 repeated cases (by up to 1.33 eV). Those repeats were made without any deeper search. On halides, slabs with 1.5 to 2.1 times the atoms changed 12 cases' energies by 0.076 eV on average (2.1% of their mean size), and by at most 0.22. VASP, on the same structures and where it found the same total moments, changed 26 cases' energies by 0.035 eV on average (1.3% of their mean size), and by at most 0.18. A finer k-mesh changed 24 cases' energies by 0.007 eV on average (0.2% of their mean size), and by at most 0.08.", "With two or more ligands on the atom, one search alone can miss a far lower form. ", "Molecules and crystals passed our check of the changes between like cases, against measured or tabulated enthalpies, which include the vibrations that these energies lack. r²SCAN+rVV10's mean errors, with their shares of the enthalpies' mean size, were 0.17 eV (5%) for 19 sublimations of halides, 0.10 eV (9%) for 13 gaseous dimers and adducts, 0.31 eV (33%) for 9 gas reactions that each exchange two to four F for Cl (half of it from InF₃ alone) and 0.33 eV (35%) for 4 reactions that form gaseous acetylacetonates. In the first two groups its values mostly lie above the enthalpies. On r²SCAN+rVV10's structures the four shares were 4, 8, 50 and 52% in HSE06-D3(BJ); 11, 10, 39 and 46% in rev-vdW-DF2; 43, 42, 41 and 53% in RPBE; 4, 5, 35 and 24% in ωB97M-V.", "Energies are electronic ones, extrapolated to no smearing, with no zero-point, thermal or entropy terms and no spin–orbit coupling. They hold for this slab and coverage, and the slab's size wasn't varied for this case.", "These are differences between minima. No barrier was calculated, nor any decomposition of the ligands, and each gas is the one written molecule, though some would condense or form larger ones."], "doubts": ["Some of these results are doubtful; see the notes after them."], "values": [{"quantity": "energy to take up the last ligand", "definition": "[the starting surface] + PMe₃ → [the surface with 1 PMe₃ on its Fe atom]", "eV": {"r²SCAN+rVV10": -1.35, "HSE06-D3(BJ)": -1.39, "rev-vdW-DF2": -1.22, "RPBE": -0.56}, "agreement": "The 3 methods with dispersion agree on the sign, and span 0.17 eV, or 13% of r²SCAN+rVV10's value. RPBE, without dispersion, has the same sign as r²SCAN+rVV10."}, {"quantity": "energy for the atom to leave with its ligands", "definition": "[the surface with 1 PMe₃ on its Fe atom] → [the surface without its Fe atom and 2 Cl] + FeCl₂(PMe₃)", "eV": {"r²SCAN+rVV10": 2.25, "HSE06-D3(BJ)": 3.52, "rev-vdW-DF2": 1.36, "RPBE": -0.32}, "agreement": "The 3 methods with dispersion agree on the sign, and span 2.16 eV, or 96% of r²SCAN+rVV10's value. RPBE, without dispersion, has the opposite sign to r²SCAN+rVV10."}, {"quantity": "energy for the atom to leave as its plain halide", "definition": "[the starting surface] → [the surface without its Fe atom and 2 Cl] + FeCl₂", "eV": {"r²SCAN+rVV10": 2.41, "HSE06-D3(BJ)": 3.52, "rev-vdW-DF2": 1.51, "RPBE": 0.19}, "agreement": "The 3 methods with dispersion agree on the sign, and span 2.01 eV, or 83% of r²SCAN+rVV10's value. RPBE, without dispersion, has the same sign as r²SCAN+rVV10."}, {"quantity": "energy of the whole removal from this site", "definition": "[the starting surface] + PMe₃ → [the surface without its Fe atom and 2 Cl] + FeCl₂(PMe₃)", "eV": {"r²SCAN+rVV10": 0.9, "HSE06-D3(BJ)": 2.13, "rev-vdW-DF2": 0.14, "RPBE": -0.88}, "agreement": "The 3 methods with dispersion agree on the sign, and span 1.99 eV, at least twice the size of r²SCAN+rVV10's value. RPBE, without dispersion, has the opposite sign to r²SCAN+rVV10."}, {"quantity": "energy of the whole removal from the bulk crystal", "definition": "[one Fe atom's share of the bulk crystal] + PMe₃ → FeCl₂(PMe₃)", "eV": {"r²SCAN+rVV10": 0.65, "HSE06-D3(BJ)": 0.84, "rev-vdW-DF2": 0.51, "RPBE": -0.39}, "agreement": "The 3 methods with dispersion agree on the sign, and span 0.33 eV, or 51% of r²SCAN+rVV10's value. RPBE, without dispersion, has the opposite sign to r²SCAN+rVV10."}], "notes": ["In RPBE and rev-vdW-DF2 a slab has next to no gap where r²SCAN+rVV10 gives it one, so those values are less sure.", "HSE06-D3(BJ)'s values are less sure, since the program warned of the starting surface, the surface with 1 PMe₃ on its Fe atom and the surface without its Fe atom and 2 Cl (dispersion reference change).", "D3's coefficients for Fe switch near these structures, by a step of about 0.16 eV for each such atom, so HSE06-D3(BJ)'s values, and any that build on them, are less sure."], "states": {"about": "All of these are r²SCAN+rVV10's, unless a key names another method. An atom's number is its place in the cell, and a bonded neighbour is any atom within about 1.3 times the sum of the covalent radii. Atoms' moments are Hirshfeld's. A slab's gap and edges are those of the whole thin slab at its k-points, surface states and underside included, so they aren't the material's own. Where a molecule has no bound empty level, its LUMO is a state of its box. The dipole is the whole cell's, and is positive where its positive end is on top. Numbers differ from state to state. Positions are those of the reacting atom, its ligands and their bonded neighbours, or of the atoms around a vacancy, with the vacuum along +z.", "each": [{"state": "the starting surface", "formula": "Fe₂₄Cl₄₈", "bonded_neighbours_Å": {"Fe22": "Cl62 2.31, Cl58 2.39, Cl61 2.39, Cl59 2.41, Cl60 2.60"}, "bonds_that_tie_it_to_the_surface_Å": {"Fe22": [2.31, 2.39, 2.39, 2.41, 2.6]}, "bader_charges_e": {"Fe22": 1.3}, "moments_muB": {"cell": 96.0, "Fe22": 3.62, "sizes on the other Fe": "3.60 to 3.62"}, "gap_eV": {"r²SCAN+rVV10": 0.73, "HSE06-D3(BJ)": 3.29}, "band_edges_from_the_vacuum_eV": {"r²SCAN+rVV10": {"highest_filled": -5.53, "lowest_empty": -4.8}, "HSE06-D3(BJ)": {"highest_filled": -7.01, "lowest_empty": -3.72}}, "dipole_e_Å": 0.0, "positions_Å": "Fe22 0.01 0.09 13.73; Cl58 -0.02 -0.10 11.35; Cl59 2.34 -0.48 13.88; Cl60 -0.56 -2.44 13.88; Cl61 0.69 2.32 14.27; Cl62 -2.22 0.36 14.27"}, {"state": "the surface with 1 PMe₃ on its Fe atom", "formula": "Fe₂₄PC₃H₉Cl₄₈", "other_starts_relaxed_by_dft_lie_higher_by_eV": [0.0, 0.0], "bonded_neighbours_Å": {"Fe22": "Cl62 2.35, Cl61 2.49, Cl59 2.51, Cl60 2.60, Cl58 2.61, P73 2.42"}, "bonds_that_tie_it_to_the_surface_Å": {"Fe22": [2.35, 2.49, 2.51, 2.6, 2.61]}, "ligands'_bonds_to_metal_atoms_Å": ["PMe₃: P73–Fe22 2.42"], "rise_from_its_starting_place_Å": 0.42, "bader_charges_e": {"Fe22": 1.23, "P73": 1.71, "sum over the ligands": 0.19}, "moments_muB": {"cell": 96.0, "Fe22": 3.59, "sizes on the other Fe": "3.60 to 3.62"}, "gap_eV": {"r²SCAN+rVV10": 0.64, "HSE06-D3(BJ)": 3.14}, "band_edges_from_the_vacuum_eV": {"r²SCAN+rVV10": {"highest_filled": -4.51, "lowest_empty": -3.87}, "HSE06-D3(BJ)": {"highest_filled": -5.93, "lowest_empty": -2.8}}, "dipole_e_Å": 0.77, "positions_Å": "Fe22 0.04 -0.05 14.15; Cl58 0.01 -0.12 11.54; Cl59 2.49 -0.48 13.83; Cl60 -0.62 -2.55 13.90; Cl61 0.70 2.35 14.17; Cl62 -2.28 0.34 14.23; P73 0.48 -0.42 16.50; C74 1.21 -2.04 16.91; C75 1.63 0.76 17.28; C76 -1.00 -0.33 17.56; H77 2.14 -2.16 16.35; H78 1.41 -2.12 17.98; H79 0.53 -2.83 16.61; H80 1.77 0.53 18.34; H81 1.25 1.77 17.16; H82 2.60 0.69 16.77; H83 -0.75 -0.49 18.61; H84 -1.47 0.65 17.44; H85 -1.72 -1.09 17.24"}, {"state": "PMe₃", "formula": "PC₃H₉", "bader_charges_e": {"P1": 1.6}}, {"state": "the surface without its Fe atom and 2 Cl", "formula": "Fe₂₃Cl₄₆", "other_starts_relaxed_by_dft_lie_higher_by_eV": [0.99], "bonded_neighbours_Å": {"Cl57": "Fe23 2.36, Fe22 2.37", "Cl58": "Fe21 2.25, Fe22 2.45", "Cl59": "Fe14 2.23, Fe23 2.47", "Fe22": "Cl57 2.37, Cl58 2.45, Cl51 2.47, Cl47 2.47, Cl56 2.51, Cl45 2.57", "Fe23": "Cl57 2.36, Cl54 2.46, Cl51 2.47, Cl59 2.47, Cl43 2.53, Cl49 2.56", "Fe21": "Cl58 2.25, Cl63 2.27, Cl56 2.31, Cl55 2.32", "Fe14": "Cl59 2.23, Cl60 2.28, Cl43 2.31, Cl44 2.35"}, "moments_muB": {"cell": 92.0, "sizes on the other Fe": "3.52 to 3.66"}, "gap_eV": {"r²SCAN+rVV10": 0.65, "HSE06-D3(BJ)": 3.09}, "dipole_e_Å": 0.1, "positions_Å": "Fe14 1.84 9.20 13.54; Fe21 8.32 13.50 13.52; Fe22 7.15 11.31 11.53; Fe23 4.30 9.38 11.49; Cl57 4.81 11.68 11.45; Cl58 7.26 11.57 13.97; Cl59 4.03 9.35 13.95"}, {"state": "FeCl₂(PMe₃)", "formula": "FePC₃H₉Cl₂", "other_starts_relaxed_by_dft_lie_higher_by_eV": [0.0], "bonded_neighbours_Å": {"Fe1": "Cl3 2.16, Cl2 2.16, P4 2.36"}, "bader_charges_e": {"Fe1": 1.11, "Cl2": -0.66, "Cl3": -0.66, "P4": 1.71}, "moments_muB": {"molecule": 4.0, "Fe1": 3.52, "Cl2": 0.2, "Cl3": 0.19}, "homo_lumo_gap_eV": {"r²SCAN+rVV10": 1.81, "HSE06-D3(BJ)": 4.04}, "positions_Å": "Fe1 6.68 8.35 9.69; Cl2 6.45 6.23 10.06; Cl3 5.87 10.29 10.18; P4 8.51 8.56 8.21; C5 8.95 10.27 7.77; C6 10.07 7.85 8.83; C7 8.31 7.73 6.61; H8 9.18 10.83 8.67; H9 8.09 10.75 7.29; H10 9.80 10.30 7.09; H11 10.87 7.94 8.09; H12 10.37 8.37 9.75; H13 9.91 6.80 9.08; H14 8.10 6.67 6.78; H15 9.20 7.82 5.99; H16 7.46 8.16 6.07"}, {"state": "FeCl₂", "formula": "FeCl₂", "bonded_neighbours_Å": {"Fe1": "Cl2 2.11, Cl3 2.11"}, "bader_charges_e": {"Fe1": 1.21, "Cl3": -0.6}, "moments_muB": {"molecule": 4.0, "Fe1": 3.66, "Cl2": 0.17, "Cl3": 0.17}}]}, "notes_on_the_results": {"doubts": ["In the surface without its Fe atom and 2 Cl two Fe atoms are only 2.65 Å apart, against 3.41 at the start, so they may have bonded.", "Against the bulk crystal the vacancy costs 0.25 eV in r²SCAN+rVV10 but 1.29 in HSE06-D3(BJ), so its form may be peculiar to the former."]}, "run_times": ["r²SCAN+rVV10 relaxation in our DFT code, with the learned potential PET-MAD choosing the steps, 12 runs (69 to 85 atoms): 390 to 1,770 s each on 16 vCPUs (AMD EPYC).", "r²SCAN+rVV10 single point in our DFT code, with a search for lower electronic states, 12 runs (69 to 85 atoms): 267 to 806 s each on 16 vCPUs (AMD EPYC).", "search for low forms with the learned potential PET-MAD and D3(BJ), 6 runs (69 to 85 atoms): 469 to 1,119 s each on 16 vCPUs (AMD EPYC, Intel Xeon).", "search for low forms with the learned potential PET-MAD and D3(BJ) (72 atoms): 801 s on 32 vCPUs (Intel Xeon).", "rev-vdW-DF2 single point in our DFT code, with a search for lower electronic states, 4 runs (69 to 85 atoms): 114 to 223 s each on 16 vCPUs (AMD EPYC).", "RPBE single point in our DFT code, with a search for lower electronic states, 4 runs (69 to 85 atoms): 156 to 232 s each on 16 vCPUs (AMD EPYC).", "HSE06-D3(BJ) single point in our DFT code, with a search for lower electronic states, 4 runs (69 to 85 atoms): 55 to 69 s each on one H200.", "anneals by molecular dynamics, and relaxations with a learned potential, and not DFT, 3 runs (69 to 85 atoms): 72 to 119 s each on one shared H100.", "search for a molecule's low forms with the learned potential OrbMol-v2, 3 runs (3 to 16 atoms): 17 to 107 s each on 8 vCPUs (AMD EPYC).", "r²SCAN+rVV10 relaxation of a molecule in our DFT code, with the learned potential OrbMol-v2 choosing the steps, 4 runs (3 to 16 atoms): 23 to 193 s each on 16 vCPUs (AMD EPYC).", "r²SCAN+rVV10 single point of a molecule in our DFT code, with a search for lower electronic states, 2 runs (3 to 13 atoms): 38 to 71 s each on 8 vCPUs (AMD EPYC).", "rev-vdW-DF2 single point of a molecule in our DFT code, with a search for lower electronic states, 2 runs (3 to 13 atoms): 22 to 40 s each on 8 vCPUs (AMD EPYC).", "RPBE single point of a molecule in our DFT code, with a search for lower electronic states, 2 runs (3 to 13 atoms): 13 to 18 s each on 8 vCPUs (AMD EPYC).", "HSE06-D3(BJ) single point of a molecule in our DFT code, with a search for lower electronic states (13 atoms): 32 s on 8 vCPUs (AMD EPYC).", "ωB97M-V single point of a molecule in our DFT code, with a search for lower electronic states (13 atoms): 83 s on 8 vCPUs (AMD EPYC).", "r²SCAN+rVV10 single point of a molecule in our DFT code, with a search for lower electronic states, 2 runs (16 atoms): 98 to 112 s each on 16 vCPUs (AMD EPYC).", "rev-vdW-DF2 single point of a molecule in our DFT code, with a search for lower electronic states (16 atoms): 51 s on 16 vCPUs (AMD EPYC).", "RPBE single point of a molecule in our DFT code, with a search for lower electronic states (16 atoms): 27 s on 16 vCPUs (AMD EPYC).", "HSE06-D3(BJ) single point of a molecule in our DFT code, with a search for lower electronic states, 2 runs (3 to 16 atoms): 13 to 21 s each on one H200.", "ωB97M-V single point of a molecule in our DFT code, with a search for lower electronic states (16 atoms): 39 s on one H200.", "ωB97M-V single point of a molecule in our DFT code, with a search for lower electronic states (3 atoms): 23 s on one H100.", "r²SCAN+rVV10 single point of the bulk crystal in our DFT code, with a search for lower electronic states (3 atoms): 26 s on 16 vCPUs (AMD EPYC).", "rev-vdW-DF2 single point of the bulk crystal in our DFT code, with a search for lower electronic states (3 atoms): 12 s on 16 vCPUs (AMD EPYC).", "RPBE single point of the bulk crystal in our DFT code, with a search for lower electronic states (3 atoms): 18 s on 16 vCPUs (AMD EPYC).", "HSE06-D3(BJ) single point of the bulk crystal in our DFT code, with a search for lower electronic states (3 atoms): 410 s on 16 vCPUs (AMD EPYC)."]}